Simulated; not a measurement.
{"subject": "Segregation of Cu in place of Si to the (114)[1-10] symmetric tilt boundary of MoSi2 (C11b)", "series": ["Guests in place of Si at the (114)[1-10] symmetric tilt boundary of MoSi2 (C11b), in which the guest changes", "Cu in place of Si at the grain boundaries of MoSi2 (C11b), in which the boundary changes"], "method": "Plane-wave PAW r²SCAN, at a cutoff of 450 eV, with no spin–orbit coupling, zero-point energy or entropy. The periodic cell has 144 sites and one guest for every 0.81 nm² of the boundary, 9.1 Å from its images. Its size is fixed, and its second boundary, whose atoms are held, is 12.0 Å away. The learned potential PET-MAD proposed forms at the boundary from 63 starts. r²SCAN relaxed 6 of those forms, mostly the likeliest to be lowest. The perfect crystal, in a cell of 81 sites, was searched likewise. Throughout, the perfect crystal included, the guest replaces one Si atom. It may prefer another sort of site, which isn't compared here. A guest beside a vacancy wasn't tried, and a large one may lie lower there. Relaxations ran to 0.015 eV/Å, looser than the program's default, on 4 k-points with a Gaussian smearing of 0.25 eV. Each energy is a single point on 29 k-points, at a smearing of 0.15 eV, with a search for lower electronic states, extrapolated to no smearing. In those the program solves a few k-points and interpolates to the rest, which isn't its default, and the search's trials take a coarser mesh. The other cells' meshes are about as dense. The other methods are such single points on r²SCAN's lowest structures, scaled to their own volume of MoSi2: PBEsol (360 eV, lengths × 0.9978) and RPBE (360 eV, lengths × 1.0101). Neighbours are an element's atoms up to 1.25 times as far as its nearest. A segregation energy is a form's energy less that of the guest's lowest form in the perfect crystal, so a negative one means that the boundary binds it. The perfect crystal's lowest form was also relaxed in r²SCAN in a cell of 432 sites. That changes its lowest energy by -0.34 eV in r²SCAN, -0.26 eV in PBEsol and -0.27 eV in RPBE, and the segregation energies count from there. Whether the guest would dissolve or precipitate isn't tested.", "known_errors": "In our tests on 6 cases in conducting compounds, twice the area moved the lowest segregation energy by 0.03 eV on average (3% of the mean size, and at most 0.05 eV), and the change in the work of separation by 0.02 eV on average (2% of the mean size, and at most 0.03 eV). Harder searches on other potentials found a form over 0.05 eV lower, in the bulk or at the boundary, in 1 of 20 random cases, and on the faces in 1 of 20. The wider cells were of NiAl, RuAl and TiN, the searches were in those, ZrN and TaN, and neither had a silicide or an antisite. In MoSi2 and WSi2 a defect's energy can converge slowly with the cell's size. So a weak binding's sign may differ at a lower coverage. ", "lab_check": "Too few measurements could be compared to pass or fail our segregation energies in conducting compounds. Against the only one, a loosely measured free energy in NiAl, r²SCAN bound the guest too strongly, by 438% of the measured size.", "clean_boundary": {"method": "r²SCAN", "crystal": "C11b", "disorientation_deg": 81.73, "energy_J_m2": 1.927, "excess_volume_A": 0.18, "work_of_separation_J_m2": 3.55, "roomiest_hole_radius_A": 2.0, "roomiest_hole_radius_in_the_bulk_A": 1.73, "repeat_in_coincidence_cells": 1, "found_by": "A search of 1,201 trials on interatomic potentials, ranked by the learned PET-MAD, varied the grains' slide, the boundary's number of atoms and its repeat, at the crystal's composition. r²SCAN relaxed the lowest candidates, and this is the lowest of those that ended soundly, or the simplest that ties with it."}, "in_the_perfect_crystal": [{"form": "in place of Si", "r²SCAN": {"site_without_the_guest": {"neighbours": "9 Si at a mean 2.88 Å and 5 Mo at a mean 2.60 Å", "Voronoi_volume_A3": 13.4}, "guest_to_neighbours_A": {"Si": [2.51, 2.51, 2.51, 2.51, 2.53], "Mo": [2.65, 2.7, 2.7, 2.7, 2.7]}, "guest_Voronoi_volume_A3": 13.1, "largest_move_of_the_host_A": 0.1, "guest_Bader_charge_e": -0.18}}], "at_the_boundary": [{"form": "in place of Si, 0.2 Å from the plane", "such_places_per_nm2": 3.69, "r²SCAN": {"site_without_the_guest": {"neighbours": "5 Si at a mean 2.47 Å and 3 Mo at a mean 2.55 Å", "Voronoi_volume_A3": 13.2}, "guest_to_neighbours_A": {"Si": [2.21, 2.31, 2.34, 2.45, 2.48], "Mo": [2.6, 2.63, 2.8, 3.09]}, "guest_Voronoi_volume_A3": 12.9, "largest_move_of_the_host_A": 0.17, "guest_Bader_charge_e": -0.45, "segregation_energy_eV": -1.32}}, {"form": "in place of Si, 1.6 Å from the plane", "such_places_per_nm2": 3.69, "r²SCAN": {"site_without_the_guest": {"neighbours": "6 Si at a mean 2.61 Å and 4 Mo at a mean 2.60 Å", "Voronoi_volume_A3": 13.4}, "guest_to_neighbours_A": {"Si": [2.25, 2.47, 2.48, 2.51, 2.56, 2.6], "Mo": [2.62, 2.69, 2.75, 2.88]}, "guest_Voronoi_volume_A3": 13.0, "largest_move_of_the_host_A": 0.14, "guest_Bader_charge_e": -0.31, "segregation_energy_eV": -0.69}}, {"form": "in place of Si, 0.7 Å from the plane", "such_places_per_nm2": 3.69, "r²SCAN": {"site_without_the_guest": {"neighbours": "6 Si at a mean 2.61 Å and 4 Mo at a mean 2.59 Å", "Voronoi_volume_A3": 13.4}, "guest_to_neighbours_A": {"Si": [2.26, 2.28, 2.34, 2.52], "Mo": [2.65, 2.68, 2.69, 2.82]}, "guest_Voronoi_volume_A3": 13.2, "largest_move_of_the_host_A": 0.18, "guest_Bader_charge_e": -0.37, "segregation_energy_eV": -0.64}}, {"form": "in place of Si, 1.0 Å from the plane (the roomiest site)", "such_places_per_nm2": 3.69, "r²SCAN": {"site_without_the_guest": {"neighbours": "3 Si at a mean 2.56 Å and 5 Mo at a mean 2.65 Å", "Voronoi_volume_A3": 14.9}, "guest_to_neighbours_A": {"Si": [2.23, 2.56, 2.77, 2.78], "Mo": [2.58, 2.61, 2.74, 2.83, 2.84]}, "guest_Voronoi_volume_A3": 15.0, "largest_move_of_the_host_A": 0.21, "guest_Bader_charge_e": -0.25, "segregation_energy_eV": -0.49}}, {"form": "in place of Si, 2.6 Å from the plane", "such_places_per_nm2": 3.69, "r²SCAN": {"site_without_the_guest": {"neighbours": "5 Si at a mean 2.58 Å and 5 Mo at a mean 2.61 Å", "Voronoi_volume_A3": 13.2}, "guest_to_neighbours_A": {"Si": [2.31, 2.46, 2.49, 2.51, 2.55], "Mo": [2.68, 2.69, 2.71, 2.73, 2.74]}, "guest_Voronoi_volume_A3": 12.9, "largest_move_of_the_host_A": 0.16, "guest_Bader_charge_e": -0.25, "segregation_energy_eV": -0.44}}, {"form": "in place of Si, 1.7 Å from the plane (the tightest site)", "such_places_per_nm2": 3.69, "r²SCAN": {"site_without_the_guest": {"neighbours": "5 Si at a mean 2.57 Å and 5 Mo at a mean 2.61 Å", "Voronoi_volume_A3": 13.1}, "guest_to_neighbours_A": {"Si": [2.23, 2.28, 2.47, 2.57], "Mo": [2.62, 2.66, 2.67, 2.76, 2.77]}, "guest_Voronoi_volume_A3": 12.9, "largest_move_of_the_host_A": 0.14, "guest_Bader_charge_e": -0.32, "segregation_energy_eV": -0.37}}], "lowest_form": {"segregation_energy_eV": {"r²SCAN": -1.32, "PBEsol": -1.29, "RPBE": -1.16}, "agreement": "The methods agree on the sign. In r²SCAN, PBEsol and RPBE the boundary binds the guest. They span 0.16 eV, or 12% of the largest."}, "cohesion": {"method": "The cell is parted at the weakest cut that was found for the clean boundary (others may be as weak) by 13 Å of vacuum, with a dipole correction, and relaxed. The change in the work of separation is the guest's energy on the faces less that in its lowest form at the boundary (Rice and Wang's measure), so a positive one strengthens it and a negative one embrittles it. This is ideal brittle parting, with no plasticity, and it matters only as far as the guest gathers there. r²SCAN relaxed 4 of the potential's forms on the faces.", "lab_check": "Too few measurements could be compared to pass or fail our changes to cohesion in conducting compounds. r²SCAN had the right sign for 0 of 2 guests that mechanical tests find to strengthen NiAl's boundaries, or for 2 of 2 with the guest left where the cut finds it. No other compound was checked.", "doubts": ["Some of these results are doubtful; see the notes after them."], "with_the_guest_in_its_lowest_form_on_or_just_under_either_face": {"form": "in place of Si, 0.1 Å beyond the outermost plane of a face that ends in Mo and Si", "r²SCAN": {"site_without_the_guest": {"neighbours": "4 Si at a mean 2.62 Å and 2 Mo at a mean 2.52 Å"}, "guest_off_that_site_A": 0.38, "guest_to_neighbours_A": {"Si": [2.47, 2.51, 2.52], "Mo": [2.64, 2.69]}, "largest_move_of_the_host_A": 0.31, "guest_Bader_charge_e": -0.08, "change_in_work_function_eV": 0.04, "segregation_energy_eV": -0.59}, "change_in_work_of_separation_eV_per_guest": {"r²SCAN": 0.74, "PBEsol": 0.63, "RPBE": 0.45}, "at_this_coverage": {"r²SCAN": {"J_m2": 0.15, "percent_of_the_clean_work": 4.1}}, "agreement": "The methods agree on the sign. In r²SCAN, PBEsol and RPBE it raises the work of separation of the boundary. They span 0.29 eV, or 39% of the largest."}, "with_the_guest_left_where_that_cut_finds_it": {"form": "in place of Si, 0.2 Å beyond the outermost plane of a face that ends in Mo and Si", "r²SCAN": {"site_without_the_guest": {"neighbours": "4 Si at a mean 2.62 Å and 2 Mo at a mean 2.50 Å"}, "guest_off_that_site_A": 0.38, "guest_to_neighbours_A": {"Si": [2.47, 2.51, 2.52], "Mo": [2.64, 2.69]}, "largest_move_of_the_host_A": 0.28, "guest_Bader_charge_e": -0.08, "change_in_work_function_eV": 0.04, "segregation_energy_eV": -0.59}, "change_in_work_of_separation_eV_per_guest": {"r²SCAN": 0.74, "PBEsol": 0.64, "RPBE": 0.46}, "at_this_coverage": {"r²SCAN": {"J_m2": 0.15, "percent_of_the_clean_work": 4.1}}, "agreement": "The methods agree on the sign. In r²SCAN, PBEsol and RPBE it raises the work of this parting, which isn't the easiest. They span 0.28 eV, or 38% of the largest."}, "notes_on_the_results": {"doubts": ["In r²SCAN, on the faces, the cell without the guest is magnetic, which may be an artefact.", "So its faces are metastable, and the value of a guest that disturbs them is unsure by up to about 0.4 eV."]}}, "structure": {"about": "The lowest form at the boundary, relaxed in r²SCAN, in Å, from the guest outwards. The boundary is normal to z.", "cell": [[6.792, -5.982, 0.0], [6.792, 5.982, 0.0], [0.0, 0.0, 24.034]], "atoms": "Cu 0.00 0.00 0.00; Si -1.62 1.35 0.65; Si 1.17 -0.65 -1.88; Si -1.31 -1.66 -0.98; Si 0.81 -0.58 2.24; Si -1.46 -1.48 1.35; Mo 1.00 -2.39 0.21; Mo 1.17 1.92 -1.36; Mo 0.73 2.02 1.80; Mo -1.12 0.12 -2.88; Si 2.77 1.22 0.70; Mo -1.49 0.27 3.24; Si -1.09 2.65 -2.28; Si 3.06 -1.49 1.38; Si 3.22 -1.64 -1.00; Si -3.33 -0.69 -1.95; Mo -1.34 3.77 0.22; Mo -3.31 1.91 -1.37; Si 1.16 1.02 -3.78; Si 1.18 -3.32 -2.26; Si -1.51 2.82 2.74; Si 0.76 -3.16 2.73; Si -1.09 -2.43 -3.37; Mo -3.64 -2.28 0.24; Si -4.34 0.13 -0.01; Si -3.71 -0.58 2.29; Si 0.76 1.13 4.20; Mo -1.05 -4.08 -1.37; Mo 3.03 0.26 3.25; Mo 3.42 0.15 -2.87; Si 0.96 4.34 -1.00; Mo -3.78 1.98 1.79; Mo -1.54 -3.99 1.79; Si -1.49 -2.30 3.77; Si 4.67 0.17 -0.02; Mo 1.17 -1.56 -4.31; Si 0.79 4.50 1.39; Si 0.58 -4.77 0.73; Si 3.40 2.65 -2.25; Si 3.02 2.82 2.73; Mo 0.76 -1.44 4.72; Si 1.18 3.55 -3.36; Si -3.35 1.02 -3.80; Si -1.09 1.87 -4.81; Si 0.77 3.67 3.78; Si 3.03 -2.31 3.78; Si 3.44 -2.42 -3.37; Si -1.09 -0.70 -5.28; Mo -3.36 -1.57 -4.32; Si -3.75 1.12 4.22; Si -1.49 1.99 5.23; Si 5.33 -0.57 2.29; Si -1.50 -0.58 5.70; Si 5.73 -0.67 -1.94; Si 3.43 1.87 -4.80; Mo -3.76 -1.44 4.73; Mo -1.10 4.42 -4.32; Mo -5.63 0.14 -2.88; Si 3.43 -0.69 -5.27; Si -1.10 -4.96 -3.81; Si 3.03 1.99 5.23; Si 1.17 0.15 -6.30; Si 1.17 -4.11 -4.81; Si 3.03 -0.58 5.70; Mo 1.17 2.72 -5.81; Si 0.76 -3.99 5.23; Mo -1.50 4.55 4.72; Mo -1.09 -3.27 -5.81; Si 0.76 0.26 6.73; Mo -6.02 0.27 3.25; Mo 0.76 2.83 6.21; Si 5.30 1.12 4.22; Mo -1.50 -3.15 6.20; Si -3.36 0.15 -6.31; Mo -3.35 2.72 -5.81; Si 1.17 -2.42 -6.77; Mo -1.09 1.00 -7.29; Mo 3.03 -3.15 6.20; Si 0.76 -2.31 7.20; Si -3.77 0.26 6.73; Si -1.09 3.56 -6.77; Si -5.62 -0.70 -5.27; Mo -1.50 1.13 7.70; Si -3.36 -2.42 -6.77; Si -1.10 -1.56 -7.79; Mo 3.44 1.00 -7.29; Si -1.50 3.67 7.20; Si -6.03 -0.59 5.71; Mo 3.03 1.13 7.70; Si -3.77 -2.31 7.20; Si -1.50 -1.46 8.20; Si 5.70 0.15 -6.30; Si 1.17 1.87 -8.23; Si 5.29 0.26 6.73; Si 3.43 -1.56 -7.79; Si 3.03 -1.46 8.20; Mo 1.17 -0.70 -8.77; Si 0.75 1.99 8.64; Si 1.17 4.42 -7.79; Si -3.35 1.87 -8.23; Mo 0.76 -4.85 7.70; Mo 0.77 -0.57 9.14; Mo -5.61 1.00 -7.29; Si -1.09 -4.11 -8.23; Si 0.76 4.52 8.20; Mo -3.36 -0.70 -8.77; Si -1.51 -3.99 8.64; Si -3.77 1.99 8.64; Si -1.08 2.73 -9.27; Si -1.12 0.14 -9.72; Si 1.18 -3.26 -9.27; Mo -3.76 -0.57 9.14; Si -1.54 0.24 10.07; Si 0.76 -3.08 9.76; Si 3.45 2.73 -9.27; Si -1.51 2.90 9.76; Si 3.40 0.14 -9.72; Mo 5.70 -0.70 -8.77; Si 2.99 0.24 10.07; Mo -1.05 -2.43 -10.22; Mo 5.30 -0.57 9.14; Si 3.02 2.90 9.76; Si 1.15 1.05 -10.63; Mo 1.21 3.55 -10.22; Mo -1.53 -2.34 10.64; Mo 3.48 -2.43 -10.22; Si 0.97 1.21 11.02; Si -3.37 1.05 -10.63; Si -5.65 0.14 -9.72; Mo 0.73 3.64 10.64; Mo 2.99 -2.34 10.64; Si 1.36 -1.69 -11.30; Si -3.56 1.21 11.02; Si -6.07 0.24 10.07; Si -1.11 -4.94 -10.63; Si -3.17 -1.69 -11.30; Mo -1.24 1.82 -11.79; Si -0.49 -0.57 11.99; Si -1.30 -4.77 11.02; Si -0.91 4.29 -11.30; Mo 3.29 1.82 -11.79; Mo 1.02 -4.16 -11.79; Si 4.04 -0.57 11.99; Si -5.02 -0.57 11.99"}, "run_times": ["relaxations with the learned potential PET-MAD, which propose the guest's sites, 3 runs (81 to 144 atoms): 48 to 340 s each on 16 vCPUs (AMD EPYC).", "r²SCAN relaxation, 12 runs (81 to 144 atoms): 49 to 983 s each on 8 vCPUs (AMD EPYC, Intel Xeon).", "r²SCAN single point, with a search for lower electronic states, in the DFT code, 4 runs (81 atoms): 231 to 803 s each on 8 vCPUs (AMD EPYC, Intel Xeon).", "PBEsol stresses of the perfect crystal, for its lattice, in the DFT code (3 atoms): 20 s on 16 vCPUs (AMD EPYC).", "PBEsol single point, with a search for lower electronic states, in the DFT code, 4 runs (81 atoms): 127 to 170 s each on 8 vCPUs (AMD EPYC).", "RPBE stresses of the perfect crystal, for its lattice, in the DFT code (3 atoms): 19 s on 16 vCPUs (AMD EPYC).", "RPBE single point, with a search for lower electronic states, in the DFT code, 4 runs (81 atoms): 97 to 159 s each on 8 vCPUs (AMD EPYC).", "r²SCAN single point, with a search for lower electronic states, in the DFT code, 7 runs (144 to 432 atoms): 26 to 91 s each on one H100.", "r²SCAN single point, with a search for lower electronic states, in the DFT code, 6 runs (144 atoms): 423 to 1,393 s each on 16 vCPUs (AMD EPYC, Intel Xeon).", "PBEsol single point, with a search for lower electronic states, in the DFT code, 2 runs (144 atoms): 184 to 193 s each on 16 vCPUs (AMD EPYC, Intel Xeon).", "RPBE single point, with a search for lower electronic states, in the DFT code, 2 runs (144 atoms): 196 to 335 s each on 16 vCPUs (AMD EPYC, AMD EPYC 9755).", "r²SCAN relaxation, in which at least one calculation stopped for want of memory, 7 runs: 700 to 4,674 s each on 8 vCPUs (AMD EPYC, Intel Xeon).", "r²SCAN relaxation (144 atoms): 689 s on 16 vCPUs (AMD EPYC).", "r²SCAN relaxation, 7 runs (144 to 432 atoms): 21 to 38 s each on one H100.", "PBEsol single point, with a search for lower electronic states, in the DFT code, 5 runs (144 to 432 atoms): 22 to 32 s each on one H100.", "RPBE single point, with a search for lower electronic states, in the DFT code, 5 runs (144 to 432 atoms): 24 to 65 s each on one H100.", "rev-vdW-DF2 stresses of the perfect crystal, for its lattice, in the DFT code (3 atoms): 36 s on 16 vCPUs (Intel Xeon).", "rev-vdW-DF2 single point, with a search for lower electronic states, in the DFT code, 2 runs (81 atoms): 126 to 232 s each on 8 vCPUs (AMD EPYC, Intel Xeon).", "rev-vdW-DF2 single point, with a search for lower electronic states, in the DFT code, 2 runs (432 atoms): 23 to 35 s each on one H100."]}